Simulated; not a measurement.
{"material": "amorphous HfO₂ on AlGaAs₂", "family": "amorphous insulators on silicon, germanium and other cubic channels", "design": {"channel": "AlGaAs2", "host": "Hf", "guest": null, "share": 0.3, "nitrogen": 0}, "what": "band alignment of amorphous HfO₂ and AlGaAs₂(001), as the mean of 10 stacks", "method": "A stack is periodic, with two abrupt interfaces on AlGaAs₂(001), and has no native oxide, interlayer, hydrogen or fixed charge. Both of the channel's faces end in Al and Ga. The insulator has just enough extra anions to take the electrons of the faces' cut bonds. The channel is an unstrained, ordered cell of eight atoms, and not a random alloy. The insulator was melted and quenched between the faces by the learned potential PET-MAD, with every mass set to 25 u, under restraints that keep the channel whole, its back bonds free of anions, the anions apart and the film unpolarised. Then r²SCAN relaxed it for up to about eight steps at one k-point, with the channel's inner planes held, and lined up the two sides by the potentials at their atoms. The insulator's edges are medians over 6 cells of the glass alone, which PET-MAD quenched and r²SCAN relaxed. They are from PBE0 with 1/ε∞ of exact exchange, in one snapshot of PET-MAD's zero-point and 300 K vibrations. The channel's edges are HSE06's at r²SCAN's lattice, with the valence edge raised as spin–orbit coupling raises r²SCAN's. The code is our DFT code, but for the channel's lattice and spin–orbit shift and the glass's ε∞, which are VASP's. The optical permittivity is from r²SCAN in VASP.", "check_against_measurements": {"summary": "This method failed its check, against internal photoemission from one group on 12 channels and photoemission from seven groups on silicon. Between channels, a change in the insulator's conduction edge over the channel's valence edge was 0.68 eV off (root mean square), where 0.5 was allowed and predicting no change gives 0.70. A change of insulator was 0.69 eV off for electrons, against 0.64, and 0.87 for holes, against 0.92. Without silica, both were about twice as far off as predicting no change. Against internal photoemission, the conduction edges of insulators other than silica lay 0.5 eV too low on silicon, on average, and 0.5 eV too high on germanium. Barriers for holes were 0.7 eV too high on average, and Al₂O₃'s and HfO₂'s on silicon 0.9 to 2.3 eV too high. Nine of the alloy channels weren't compared, SiGe among them. The channel's gap, which the barrier for electrons subtracts, is unchecked, as are the density, the permittivity and the bonds.", "properties": {}}, "caveats": ["The potential feels no long-range field, and it sets where the ions near the interface end up, and so the interface's dipole. Melting eight pairs again in r²SCAN moved their mean barriers by up to 0.7 eV, and the standard errors leave that out.", "A stack has a gap if r²SCAN gives it over 0.3 eV at its one k-point. The others are averaged in, and the mean is unsound if they are the majority.", "By our own rule, a cell is partly crystallised if its cations' strongest Bragg peak is over half a perfect crystal's. Glassy ones have 0.15 to 0.4 of it, and some lie between.", "The hybrid's gaps of these glasses can miss those of real films by about 2 eV either way. Silica's is 9.9 eV against a measured 8.9 (Afanas'ev and Stesmans, 2000)."], "percent_of_stacks_with_a_gap": 100.0, "channel_gap_ev": 1.736, "values": {"electron_barrier_ev": 1.353, "hole_barrier_ev": 3.142, "insulator_gap_ev": 6.231, "density_g_cm3": 8.912, "optical_permittivity": 4.128}, "standard_errors_of_sampling": {"electron_barrier_ev": 0.1, "hole_barrier_ev": 0.122, "insulator_gap_ev": 0.142, "density_g_cm3": 0.178, "optical_permittivity": 0.071}, "standard_deviation_between_stacks_ev": 0.26, "with_the_glass_edges_from": {"r2scan": {"electron_barrier_ev": 0.699, "hole_barrier_ev": 2.217}, "hse06": {"electron_barrier_ev": 1.104, "hole_barrier_ev": 2.921}, "dielectric_dependent_pbe0_at_rest": {"electron_barrier_ev": 1.459, "hole_barrier_ev": 3.231}}, "partly_crystallised_but_counted_with_the_rest": {"stacks": "0 of 10", "cells_of_the_glass": "0 of 6"}, "definitions": "The barrier for holes is the channel's valence edge less the insulator's, and that for electrons is the insulator's conduction edge less the channel's. By our own rule, the glass's valence edge passes over one filled level for every 20 anions, which in oxides usually puts it 0.2 to 0.7 eV under the highest, and with nitrogen can put it further. Its conduction edge passes over up to as many empty levels that are spread over fewer than ten atoms.", "run_times": ["r²SCAN and HSE06 on the channel's crystal in our DFT code (8 atoms): 41 s on 16 vCPUs (AMD EPYC).", "melt, quench and vibrations of the glass with PET-MAD, 6 runs (99 atoms): 858 to 1,550 s each on 4 vCPUs (AMD EPYC, Intel Xeon).", "r²SCAN relaxation of the glass in our DFT code, 6 runs (99 atoms): 121 to 575 s each on 16 vCPUs (AMD EPYC, Intel Xeon).", "levels of the glass in our DFT code, once with HSE06 and twice with dielectric-dependent PBE0, 6 runs (99 atoms): 457 to 883 s each on 16 vCPUs (AMD EPYC, Intel Xeon).", "melt and quench of the insulator on the channel with PET-MAD, 10 runs (226 atoms): 554 to 1,288 s each on 16 vCPUs (AMD EPYC, Intel Xeon).", "r²SCAN relaxation of the stack in our DFT code, 10 runs (226 atoms): 260 to 471 s each on 16 vCPUs (AMD EPYC, Intel Xeon)."]}